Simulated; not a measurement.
{"formula": "MnCo4Ga3", "space_group": "Pmmm", "property": "Bader charges", "method": {"name": "r²SCAN, with Bader's analysis of the density", "program": "our DFT code", "known_error": "In our tests on over 100 crystals, our DFT code's and VASP's mean charges of an element differed by 0.01 e in the median, and by about 0.3 e at most, in perchlorates, where our DFT code's match a calculation with all the electrons."}, "notes": ["Sites are numbered by element in the order of the structure's list, and are given only where an element's atoms differ by 0.05 e or more.", "A Bader charge is not an oxidation state: in a salt it's usually smaller, and in an alloy it also counts how the atoms share the space.", "Our own script averages the atoms' charges, and gives any maximum of the density on a bond between two like atoms of a non-metal or metalloid to those atoms.", "Electrons between the atoms, as in an electride, count as an atom's unless the density has a maximum there.", "The remaining notes are on the crystal's structure and ground state.", "r²SCAN puts the magnetic metals Cr, Fe and Co too low in energy beside many of their compounds, so one that has been made can seem unstable, most of all where that element is among its competing phases.", "r²SCAN can give a metal moments that are too large, or that the real one lacks, and can choose the wrong order."], "values": {"mean_charges_e": {"Mn": 0.55, "Co": -0.33, "Ga": 0.26}, "charges_of_unlike_sites_e": {"Co1": -0.37, "Co2": -0.29, "Co3": -0.34}, "mean_basin_volumes_Å3": {"Mn": 10.5, "Co": 12.1, "Ga": 11.7}}, "structure": {"cell": {"a": 2.946, "b": 3.997, "c": 7.98}, "sites": [["Mn", "1a", 0, 0, 0], ["Co", "1f", 0.5, 0.5, 0], ["Co", "1h", 0.5, 0.5, 0.5], ["Co", "2s", 0.5, 0, 0.255], ["Ga", "1c", 0, 0, 0.5], ["Ga", "2r", 0, 0.5, 0.2424]], "relaxed_in": "r²SCAN", "starting_structure": "a calculated one from the Alexandria database"}, "ground_state": {"method": "r²SCAN", "program": "our DFT code", "energy_above_hull_meV_per_atom": 8, "magnetic_order": "ferrimagnetic"}, "notes_on_the_results": {"notes": ["The remaining notes are on the crystal's structure and ground state.", "The crystal lies 8 meV per atom above another structure of this formula, one built by analogy with a form of NbCo₄Ga₃, in space group R-3m."]}, "run_times": {"this_property": ["Our DFT code, r²SCAN single point with Bader charges (8 atoms, 936 k-points, spin-polarised): 34 s on 16 vCPUs (AMD EPYC)."]}}